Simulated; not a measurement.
{"formula": "Fe2GeO4", "space_group": "I4_1/a", "property": "refractive index and optical absorption", "method": {"name": "r²SCAN+U by independent particles, moved to HSE06's gap, without excitons, local fields, phonons or spin–orbit coupling", "program": "dft", "known_error": "We have no test on magnets, and in our tests on 54 other crystals with direct gaps over 1.2 eV, it missed the refractive index measured below the gap by 3% on average."}, "notes": ["In a magnet one shift for all transitions is crude, and those within an ion's own shell, which colour many such crystals, are missing.", "The onsets share the error of HSE06's gap. In our tests on 44 magnetic insulators of 3d metals, HSE06 missed the measured gap, mostly an edge of absorption, by 0.7 eV on average, and was usually too wide.", "The remaining notes are on the crystal's structure and ground state.", "In our tests on oxides, the gap in r²SCAN with a U missed measured ones by 0.5 eV on average, and was about as often too wide as too narrow.", "r²SCAN+U can choose the wrong magnetic order, or give one to a crystal that really has none.", "With a U, an order of the d orbitals can distort a crystal far more than it really does."], "caution": "Some of these results are doubtful; see the notes after them.", "structure": {"origin_choice": 2, "cell": {"a": 5.952, "c": 8.469}, "sites": [["Fe", "8c", 0, 0, 0], ["Ge", "4b", 0, 0.25, 0.625], ["O", "16f", 0.0054, 0.0062, 0.7462]], "relaxed_in": "r²SCAN+U (U = 2.5 eV on Fe)", "starting_structure": "a measured one from the Crystallography Open Database"}, "values": {"refractive_index_at_long_wavelengths": 2.02, "electronic_permittivity": 4.08, "refractive_index_at_589_nm": 2.08, "refractive_index_at_589_nm_by_polarisation": {"across c": 2.08, "along c": 2.09}, "abbe_number": null, "onset_of_direct_absorption_at_1_per_μm_eV": 3.26, "onset_above_band_gap_eV": 1.12, "onset_of_direct_absorption_at_10_per_μm_eV": 4.06, "direct_absorption_at_589_nm_per_μm": 0, "efficiency_of_an_ideal_solar_cell_0.5_μm_thick_by_direct_absorption_percent": 3.1}, "ground_state": {"method": "r²SCAN+U", "program": "dft", "energy_above_hull_meV_per_atom": 0, "magnetic_order": "antiferromagnetic"}, "notes_on_the_results": {"notes": ["Every transition is moved up by 0.50 eV, which makes the least direct gap 2.15 eV, as in HSE06. That is also its band gap, to within 0.02 eV.", "The transition across r²SCAN+U's least direct gap is forbidden or nearly so: its Kane energy 2|p|²/m is under 0.01 eV. The first transition at that point whose mean Kane energy is 1 eV or more lies 2.59 eV higher.", "Direct absorption that is under 1 per μm, but can still matter in a thick piece, begins at the least direct gap of 2.15 eV.", "Some polarisation reaches 1 per μm at 3.19 eV, and at 3.33 eV all of them do, a spread of 0.14 eV. By axis, it is first reached at 3.26 eV across c and 3.25 eV along c.", "Up to 9 eV, the mean ε₂, smoothed, has peaks of 3.0 at 5.7 eV and 3.0 at 6.9 eV.", "The mean index rises by 0.0538 from 656 to 486 nm, for an Abbe number of 20.1, which doesn't count, since the crystal absorbs at or near those wavelengths.", "Sunlight (AM1.5G) offers 11.7 mA/cm² above the band gap of 2.14 eV, of which a film 500 nm thick on a mirror, with no reflection at its front, absorbs 1.9. With only the radiative loss of a perfect absorber with that gap, a film's efficiency would be 3.1%.", "The order of its spins splits polarisations that the given structure makes alike, so the spread of the onsets is unsure, and the birefringence may owe something to that order.", "The remaining notes are on the crystal's structure and ground state.", "The crystal's structure is within 0.1 Å of space group Fd-3m.", "The crystal's relaxation began in space group Fd-3m with 14 atoms in the primitive cell, and didn't keep that symmetry.", "Learned potentials relaxed some other structures of this formula and put them higher, and DFT didn't calculate them, so one may still be lower.", "The lowest calculated mixture of competing phases rests on the fitted energy of Fe, with which that metal's compounds are usually off by 0.1 eV for each of its atoms, and seldom by over 0.3. Alloys and other metal-rich compounds of Fe are left out in r²SCAN+U, and one of them might lower the mixture."]}, "run_times": {"this_property": ["HSE06 single point with band energies, 2 runs (28 atoms, 30 k-points, bands at 3 k-points, spin-polarised): 8.8 to 22 min each on 16 vCPUs (AMD EPYC).", "PBEsol+U single point, 2 runs (28 atoms, 8 k-points, spin-polarised): 11 to 49 s each on 4 vCPUs (AMD EPYC).", "PBEsol+U search for the lowest filling of the orbitals (28 atoms, 8 k-points, spin-polarised, light settings): 86 s on 4 vCPUs (AMD EPYC).", "r²SCAN+U single point with independent-particle optics, 2 runs (28 atoms, 216 k-points, spin-polarised): 7.0 min (1 k-point for the optics, 78 empty bands) and 61 min (111 empty bands) on 16 vCPUs.", "Together these used 27 vCPU-hours."]}}